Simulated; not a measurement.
{"formula": "TiO2", "space_group": "Pbcn", "property": "band gap", "method": {"name": "HSE06, without phonons or spin–orbit coupling, but for the values that name the coupling", "program": "dft", "known_error": "In our tests on 25 oxides of early transition metals to which it gave 2 to 4 eV, HSE06 missed the measured gap, mostly an edge of absorption, by 0.4 eV on average, and was usually too wide."}, "notes": ["The remaining notes are on the crystal's structure and ground state.", "A crystal with this formula and space group has been made, but this one began from another, predicted structure, and needn't have the same arrangement of atoms."], "structure": {"cell": {"a": 4.543, "b": 5.512, "c": 14.862}, "sites": [["Ti", "4c", 0, 0.039, 0.25], ["Ti", "8d", -0.0001, 0.3581, 0.0839], ["O", "8d", 0.2073, 0.3687, 0.5299], ["O", "8d", 0.2147, 0.0887, 0.3626], ["O", "8d", 0.2258, 0.3355, 0.1955]], "relaxed_in": "r²SCAN", "starting_structure": "a calculated one from the Materials Project"}, "values": {"band_gap_eV": 3.7, "gap_type": "direct", "valence_top_at": "Γ", "conduction_bottom_at": "Γ", "least_direct_gap_eV": 3.7, "band_gap_with_spin_orbit_eV": 3.7}, "measured": ["Measured on TiO2 (phase not stated): band gap 3.0 eV (bulk).", "Measured on TiO2 (phase not stated): band gap 3.2 eV.", "Measured on TiO2 (tetragonal): band gap 3.1 eV.", "Measured on TiO2 (anatase, I41/amd): smallest direct gap 3.98 eV (experiment quoted from earlier work).", "Measured on TiO2 (anatase, I41/amd): smallest direct gap 3.5 eV."], "ground_state": {"method": "r²SCAN", "program": "dft", "energy_above_hull_meV_per_atom": 16, "band_gap_eV": 2.53, "magnetic_order": "none"}, "notes_on_the_results": {"notes": ["Spin–orbit coupling doesn't change the gap in r²SCAN on this structure, and so is taken not to change HSE06's.", "The remaining notes are on the crystal's structure and ground state.", "The crystal lies 16 meV per atom above another structure of this formula, a measured one (COD 7206075) in space group I4_1/amd."]}, "run_times": {"this_property": ["HSE06 single point with band energies (36 atoms, 30 k-points, bands at 7 k-points): 40 s on 16 vCPUs (AMD EPYC).", "r²SCAN+SOC single point with band energies (36 atoms, 24 k-points, with a search for the band edges over many further k-points): 23 s on 16 vCPUs (AMD EPYC).", "Together these used 17 vCPU-minutes.", "Of these, the runs added for a study of the band edges with spin–orbit coupling (methods run: r²SCAN+SOC) used 6.1 vCPU-minutes.", "A calculation may also rest on runs that weren't added for it."]}}